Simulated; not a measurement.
{"formula": "Rb2AgAs3Se6", "space_group": "P2_1/c", "property": "point defect", "of": {"defect": "interstitial H"}, "method": {"name": "HSE06 supercell at one k-point, with the atoms held where r²SCAN+rVV10 left them after a search in PBEsol, and corrected for its size", "program": "VASP 6.6.1, with our DFT code for the band gap and the permittivities, and pydefect 0.10.1 for the correction", "known_error": "Hydrogen's levels were 0.09 eV from measured ones on average in eight semiconductors."}, "notes": ["Charges from +1 to −1 were calculated, in a supercell of 96 atoms whose images lie 14.9 Å apart. There, at one mean-value k-point, away from Γ, VASP relaxed twelve defect structures with PBEsol, and then, with r²SCAN+rVV10, the best at each charge that the defect held. A relaxation stops, often at its first step in the second functional, once it is predicted to gain under 4 meV more in the first or 8 meV in the second, and that gain is counted. One that runs out of steps may have up to 50 meV left. The size correction (after Kumagai and Oba) uses a static permittivity of 8.1 to 10.9 by axis.", "Only its likeliest places were calculated, so a lower one may have been missed. Only the nearest neighbours are listed, so longer bonds may be left out.", "The remaining notes are on the crystal's structure and ground state.", "r²SCAN+rVV10 puts Cu's and Ag's filled d levels too high, so such a compound's gap is typically 0.6 to 1.1 eV too narrow, and can close."], "values": {"host_band_gap_eV": 2.14, "stable_charges": [1, -1], "transition_levels": [{"charges": "+1/-1", "above_valence_band_eV": 1.09, "below_conduction_band_eV": 1.05}]}, "structure": {"cell": {"a": 12.712, "b": 7.702, "c": 18.233, "beta": 128.44}, "sites": [["Rb", "4e", 0.0799, 0.1105, 0.2328], ["Rb", "4e", 0.2763, 0.6299, 0.6104], ["Ag", "4e", 0.0285, 0.0057, 0.425], ["As", "4e", 0.2811, 0.0905, 0.6541], ["As", "4e", 0.3399, 0.5442, 0.3684], ["As", "4e", 0.3898, 0.1613, 0.5065], ["Se", "4e", 0.0858, 0.2358, 0.0505], ["Se", "4e", 0.1578, 0.6783, 0.231], ["Se", "4e", 0.2241, 0.1051, 0.9182], ["Se", "4e", 0.2531, 0.5832, 0.9567], ["Se", "4e", 0.3855, 0.2113, 0.8086], ["Se", "4e", 0.4567, 0.2354, 0.6606]], "relaxed_in": "r²SCAN+rVV10", "starting_structure": "a measured one from the Crystallography Open Database"}, "ground_state": {"method": "r²SCAN+rVV10", "program": "our DFT code", "energy_above_hull_meV_per_atom": 0, "magnetic_order": "none"}, "notes_on_the_results": {"notes": ["VASP then ran HSE06 on three of the defect's structures and on the perfect cell, with the atoms held. Those are the states that were stable in r²SCAN or might become so, and the hybrid hasn't tested any other charge. The valence-band top is the perfect cell's highest level, moved by r²SCAN's step from its k-point to the true top, and the gap of 2.1 eV is HSE06's by our DFT code.", "As the Fermi level rises through the gap, the defect's charge goes from +1 to −1. (+1/−1) lies 1.09 eV above the valence-band top and 1.05 eV below the conduction-band bottom. It takes more than one electron at once (negative U), and there the charge 0 lies 0.46 eV higher.", "Counting from the valence-band top, the study from r²SCAN+rVV10's energies, in the same gap, has (+1/−1) at 0.99 eV.", "At a charge of +1, it has 1 Se at 1.52 Å. At a charge of −1, it has 1 As at 1.52 Å."]}, "run_times": {"this_property": ["Our DFT code, r²SCAN single point, 2 runs (48 atoms): 16 s (12 k-points) and 36 s (32 k-points) on 16 vCPUs (Intel Xeon).", "Our DFT code, r²SCAN single point with band energies, 4 runs (48 atoms): from 36 s (18 k-points, bands at 4 k-points) to 1.9 min (12 k-points, bands at 43 k-points) on 16 vCPUs, summing to 4.4 min.", "Our DFT code, HSE06 single point with band energies (48 atoms, 4 k-points, bands at 3 k-points): 3.0 h on 32 vCPUs (Intel Xeon).", "Our DFT code, r²SCAN DFPT Γ-point phonons, permittivity and Born charges with their ground state (48 atoms, 12 k-points, further k-points of its own for the field's response): 9.8 min on 16 vCPUs (Intel Xeon).", "pydefect, finite-size charge corrections, 23 runs: 2 to 4 s each on 4 vCPUs, summing to 51 s.", "Its runs, timed or not, include those on the perfect crystal, and the semilocal search for the defect's structures."]}}